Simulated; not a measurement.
{"formula": "Sr9Ni7O21", "space_group": "P1", "property": "effective masses", "method": {"name": "r²SCAN+U without spin–orbit coupling or phonons, as the bare bands' conductivity masses, averaged over each edge's carriers at 300 K", "program": "The DFT code and BoltzTraP2 26.3.1"}, "notes": ["A carrier's mass is the harmonic mean over directions.", "The distance to the next band is the least at one k-point, among the states within 0.1 eV of the edge.", "A density-of-states mass is that of one band with both spins which would hold as many carriers.", "The moments are held in their order, which a real crystal may have lost at 300 K. Another order, even of nearly the same energy, can halve or double a heavy mass.", "Values are capped at 50 mₑ. A heavier mass is only rough, and the interpolation's noise can make it far too light.", "These masses can depend strongly on the U, and with the same U two codes differed by a quarter in one of our tests. Real carriers in such a crystal may hop as small polarons, which are left out.", "Coordinates of k are in the reciprocal axes of the conventional cell.", "The remaining notes are on the crystal's structure and ground state.", "In our tests on oxides of divalent Mn or Ni, the gap in r²SCAN with a U was mostly too narrow, by up to 1.8 eV.", "r²SCAN+U can choose the wrong magnetic order, or give one to a crystal that really has none."], "caution": "Some of these results are doubtful; see the notes after them.", "values": {"electron_mass_mₑ": 11, "electron_masses_by_direction_mₑ": {"at 17° from [01−1]": 7.0, "at 22° from the normal to the ac plane": 14, "at 18° from a": 20}, "electron_density_of_states_mass_mₑ": 8.5, "effective_density_of_conduction_states_at_300_K_per_cm3": 6.2e+20, "conduction_bottom_at": "Γ", "distance_to_the_next_conduction_band_of_its_spin_eV": 0.0, "distance_to_the_conduction_bottom_of_the_other_spin_eV": 0.0, "hole_mass_mₑ": "over 50", "hole_masses_by_direction_mₑ": {"at 8° from b": "over 50", "at 7° from the normal to the bc plane": "over 50", "at 3° from c": "over 50"}, "hole_density_of_states_mass_mₑ": 15, "effective_density_of_valence_states_at_300_K_per_cm3": 1.4e+21, "valence_top_at": "zone-boundary point k = (0.5, 0, 0)", "distance_to_the_next_valence_band_of_its_spin_eV": 0.01, "distance_to_the_valence_top_of_the_other_spin_eV": 0.01}, "structure": {"cell": {"a": 9.481, "b": 9.503, "c": 13.085, "alpha": 89.96, "beta": 111.18, "gamma": 119.89}, "sites": [["Sr", "1a", 0, 0, 0], ["Sr", "1a", 0.0056, 0.1782, 0.5025], ["Sr", "1a", 0.1083, 0.5365, 0.6677], ["Sr", "1a", 0.1092, 0.7479, 0.1675], ["Sr", "1a", 0.197, 0.1197, 0.3321], ["Sr", "1a", 0.1989, 0.2615, 0.8356], ["Sr", "1a", 0.3198, 0.8234, 0.5015], ["Sr", "1a", 0.3278, 0.6719, 0.9977], ["Sr", "1a", 0.4556, 0.39, 0.1615], ["Sr", "1a", 0.4612, 0.2507, 0.6655], ["Sr", "1a", 0.5412, 0.9685, 0.8352], ["Sr", "1a", 0.5463, 0.7574, 0.3351], ["Sr", "1a", 0.6485, 0.3316, 0.0007], ["Sr", "1a", 0.6603, 0.5032, 0.4996], ["Sr", "1a", 0.7395, 0.8879, 0.6621], ["Sr", "1a", 0.7476, 0.0412, 0.1693], ["Sr", "1a", 0.9075, 0.4698, 0.3382], ["Sr", "1a", 0.9141, 0.612, 0.8364], ["Ni", "1a", 0.1065, 0.3922, 0.1749], ["Ni", "1a", 0.1061, 0.9525, 0.6757], ["Ni", "1a", 0.2543, 0.9578, 0.8947], ["Ni", "1a", 0.2621, 0.4695, 0.3977], ["Ni", "1a", 0.3931, 0.5286, 0.6068], ["Ni", "1a", 0.3937, 0.037, 0.1035], ["Ni", "1a", 0.5416, 0.1087, 0.326], ["Ni", "1a", 0.6065, 0.6743, 0.8258], ["Ni", "1a", 0.6832, 0.6778, 0.0451], ["Ni", "1a", 0.6866, 0.1793, 0.5448], ["Ni", "1a", 0.823, 0.2481, 0.7506], ["Ni", "1a", 0.8302, 0.7595, 0.2507], ["Ni", "1a", 0.9581, 0.3166, 0.9564], ["Ni", "1a", 0.9653, 0.813, 0.4564], ["O", "1a", 0.0175, 0.6685, 0.5237], ["O", "1a", 0.0326, 0.9223, 0.7966], ["O", "1a", 0.0491, 0.5156, 0.0454], ["O", "1a", 0.0414, 0.2816, 0.3049], ["O", "1a", 0.0497, 0.4208, 0.8486], ["O", "1a", 0.054, 0.8039, 0.3474], ["O", "1a", 0.1529, 0.3144, 0.0492], ["O", "1a", 0.1747, 0.8496, 1.0006], ["O", "1a", 0.176, 0.9959, 0.5552], ["O", "1a", 0.1801, 0.4997, 0.5019], ["O", "1a", 0.2, 0.5993, 0.3079], ["O", "1a", 0.2132, 0.7666, 0.8187], ["O", "1a", 0.2767, 0.3802, 0.6828], ["O", "1a", 0.2947, 0.067, 0.194], ["O", "1a", 0.3185, 0.1453, 0.9959], ["O", "1a", 0.3325, 0.3525, 0.5005], ["O", "1a", 0.3386, 0.0861, 0.7969], ["O", "1a", 0.3592, 0.4404, 0.305], ["O", "1a", 0.4541, 0.715, 0.7037], ["O", "1a", 0.4581, 0.9119, 0.1981], ["O", "1a", 0.4725, 0.4816, 0.9769], ["O", "1a", 0.4896, 0.1804, 0.454], ["O", "1a", 0.4764, 1.0029, 1.0007], ["O", "1a", 0.4808, 0.6515, 0.5038], ["O", "1a", 0.5955, 0.0737, 0.6531], ["O", "1a", 0.6067, 0.7147, 0.154], ["O", "1a", 0.6096, 0.7882, 0.9456], ["O", "1a", 0.5969, 0.981, 0.4572], ["O", "1a", 0.6129, 0.2279, 0.1939], ["O", "1a", 0.6188, 0.573, 0.7057], ["O", "1a", 0.7445, 0.3012, 0.848], ["O", "1a", 0.7459, 0.6308, 0.3467], ["O", "1a", 0.7792, 0.3792, 0.6525], ["O", "1a", 0.7715, 0.651, 0.9476], ["O", "1a", 0.7909, 0.2811, 0.4516], ["O", "1a", 0.7801, 0.58, 0.1544], ["O", "1a", 0.8497, 0.212, 0.0466], ["O", "1a", 0.8677, 0.1184, 0.8487], ["O", "1a", 0.8763, 0.8345, 0.5547], ["O", "1a", 0.8825, 0.9357, 0.3511], ["O", "1a", 0.8994, 0.1957, 0.6527], ["O", "1a", 0.9078, 0.8828, 0.1503]], "relaxed_in": "r²SCAN+U (U = 2.4 eV on Ni)", "starting_structure": "a calculated one from the Materials Project"}, "ground_state": {"method": "r²SCAN+U", "program": "dft", "energy_above_hull_meV_per_atom": 10, "magnetic_order": "ferromagnetic", "kind_of_order_is_decided_in_this_method": false}, "notes_on_the_results": {"notes": ["Holes, whose edge lies at the zone-boundary point k = (0.5, 0, 0): 60 mₑ at 8° from b, 200 at 7° from the normal to the bc plane and 230 at 3° from c, with a harmonic mean of 120. Their density-of-states mass, that of one band with both spins which would hold as many carriers as all their valleys do, is 14.6 mₑ. At the edge's own wavevector, the next band of its spin lies 0.05 eV lower. Among the states within 0.1 eV of the edge, that vertical distance falls to about 0.01 eV. The other spin's edge lies about 0.01 eV lower.", "The gap of these bands, 1.38 eV, is well under HSE06's, 2.58, but HSE06 can overstate the gaps of such compounds, so either may be the nearer.", "The remaining notes are on the crystal's structure and ground state.", "Started from a learned potential's guess instead, DFT relaxes the crystal into another form, with space group P1 and 12.56 Å³ per atom, which is 8 meV per atom lower, and which the energy above the hull doesn't count.", "The magnetic order is undecided, since the lowest states are too close to rank with confidence."], "on_the_method": {"known_error": "We have no test on magnets or on bands as narrow as its electrons' and holes', whose masses depend strongly on the functional and the U, and whose real carriers often hop as small polarons."}}, "run_times": {"this_property": ["r²SCAN+U single point with band energies, 10 runs (74 atoms, 60 k-points, spin-polarised): from 3.4 min (bands at 1 k-point) to 11 min (bands at 108 k-points) on 16 vCPUs (AMD EPYC), summing to 84 min.", "BoltzTraP2, band interpolation and Boltzmann transport (74 atoms, 57 bands, 238 irreducible k-points): 14 s on 4 vCPUs (Intel Xeon).", "Together these used 22 vCPU-hours."]}}